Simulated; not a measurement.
{"series": "Core levels of the products of the adsorption of Hhfac on monoclinic HfO₂(001)", "what_changes": "how the surface is ended", "about": "These values are gathered from the members' own records, and the series may have further members that aren't given here. A pair of members is compared in the methods that have both. The methods disagree on it if two put it in opposite orders, each by more than any stated margin, and it's otherwise too close to tell if one is within that margin. Signs are counted likewise. A percentage is null where the mean size is within the margin. Agreement between methods doesn't show that they're right.", "quantities": [{"quantity": "F 1s binding energy from the clean face's vacuum level, in eV", "methods_and_checks": ["Plane-wave PAW DFT in VASP 6.6.1, as the difference of total energies with and without a core hole, corrected on a surface for the hole's periodic images. Each functional takes the same structure, which r²SCAN+rVV10 in our DFT code relaxed, mostly from a learned potential's proposal. Each element's binding energies are tied to one measured line, so the functionals' agreement on their size shows little, and it's their changes between members that test them. The runs have a frozen core, and on our test molecules r²SCAN's 2p shifts of Al, Si, P and S were on average 6 to 7% larger than all-electron PySCF's, by up to 0.6 eV, and some metals' were off by as large a share or more. A small shift whose initial- and final-state parts nearly cancel can be off by a larger one. A member with unlike atoms of an element gives the sort that its note names. Unless the quantity names an element, that atom can be of another element from one member to the next, as the one that binds comes first. Outside metals each face has its own zero, its vacuum level, so a change of binding energy between faces includes that of their potentials, and spectra wouldn't show it as it stands. Members can differ in their site and coverage, and their own records have the known errors."], "members": [{"member": "bare monoclinic HfO₂(001)", "note": "1s of F in C5HF6O2, bonded to C, and to Hf of the surface; its sort is unchecked against measurements", "r²SCAN": 693.21, "HSE06": 693.19, "PBEsol": 693.16}, {"member": "fluorinated monoclinic HfO₂(001), with 7.6 bridging F per nm²", "note": "1s of F in C5HF6O2, bonded to C, and to Hf of the surface; its sort is unchecked against measurements", "r²SCAN": 694.06, "HSE06": 694.13, "PBEsol": 693.92}, {"member": "aminated monoclinic HfO₂(001), with 3.8 bridging NH₂ and 3.8 bridging OH per nm²", "note": "1s of F in C5HF6O2, bonded to C; its sort is unchecked against measurements", "r²SCAN": 692.72, "HSE06": 692.82, "PBEsol": 692.65}, {"member": "hydroxylated monoclinic HfO₂(001), with 7.6 bridging OH per nm²", "note": "1s of F in C5HF6O2, bonded to C; its sort is unchecked against measurements", "r²SCAN": 693.22, "HSE06": 693.31, "PBEsol": 693.16}], "agreement": {"margin": 0.1, "all methods": {"on_each_member's_sign": {"agree": 4, "disagree": 0}, "on_each_pair's_order": {"agree": 5, "disagree": 0, "too_close_to_tell": 1}}, "HSE06 against r²SCAN": {"on_each_member's_sign": {"agree": 4, "disagree": 0}, "on_each_pair's_order": {"agree": 5, "disagree": 0, "too_close_to_tell": 1}, "mean_difference": 0.06, "mean_absolute_difference_as_percent_of_the_mean_size": 0.0, "mean_absolute_difference_in_changes_between_members_as_percent_of_their_mean_size": 9.4}, "PBEsol against r²SCAN": {"on_each_member's_sign": {"agree": 4, "disagree": 0}, "on_each_pair's_order": {"agree": 5, "disagree": 0, "too_close_to_tell": 1}, "mean_difference": -0.08, "mean_absolute_difference_as_percent_of_the_mean_size": 0.0, "mean_absolute_difference_in_changes_between_members_as_percent_of_their_mean_size": 6.9}}}, {"quantity": "shift from free Hhfac's F bonded to C, in eV", "methods_and_checks": ["Plane-wave PAW DFT in VASP 6.6.1, as the difference of total energies with and without a core hole, corrected on a surface for the hole's periodic images. Each functional takes the same structure, which r²SCAN+rVV10 in our DFT code relaxed, mostly from a learned potential's proposal. Each element's binding energies are tied to one measured line, so the functionals' agreement on their size shows little, and it's their changes between members that test them. The runs have a frozen core, and on our test molecules r²SCAN's 2p shifts of Al, Si, P and S were on average 6 to 7% larger than all-electron PySCF's, by up to 0.6 eV, and some metals' were off by as large a share or more. A small shift whose initial- and final-state parts nearly cancel can be off by a larger one. A member with unlike atoms of an element gives the sort that its note names. Unless the quantity names an element, that atom can be of another element from one member to the next, as the one that binds comes first. Outside metals each face has its own zero, its vacuum level, so a change of binding energy between faces includes that of their potentials, and spectra wouldn't show it as it stands. Members can differ in their site and coverage, and their own records have the known errors."], "members": [{"member": "bare monoclinic HfO₂(001)", "note": "1s of F in C5HF6O2, bonded to C, and to Hf of the surface; counted from free Hhfac's F bonded to C (the mean of 6 such atoms, at 694.49 eV in r²SCAN, which lie from 694.41 to 694.63); its sort is unchecked against measurements", "r²SCAN": -1.28, "HSE06": -1.34, "PBEsol": -1.29}, {"member": "fluorinated monoclinic HfO₂(001), with 7.6 bridging F per nm²", "note": "1s of F in C5HF6O2, bonded to C, and to Hf of the surface; counted from free Hhfac's F bonded to C (the mean of 6 such atoms, at 694.49 eV in r²SCAN, which lie from 694.41 to 694.63); its sort is unchecked against measurements", "r²SCAN": -0.43, "HSE06": -0.41, "PBEsol": -0.53}, {"member": "aminated monoclinic HfO₂(001), with 3.8 bridging NH₂ and 3.8 bridging OH per nm²", "note": "1s of F in C5HF6O2, bonded to C; counted from free Hhfac's F bonded to C (the mean of 6 such atoms, at 694.49 eV in r²SCAN, which lie from 694.41 to 694.63); its sort is unchecked against measurements", "r²SCAN": -1.76, "HSE06": -1.71, "PBEsol": -1.79}, {"member": "hydroxylated monoclinic HfO₂(001), with 7.6 bridging OH per nm²", "note": "1s of F in C5HF6O2, bonded to C; counted from free Hhfac's F bonded to C (the mean of 6 such atoms, at 694.49 eV in r²SCAN, which lie from 694.41 to 694.63); its sort is unchecked against measurements", "r²SCAN": -1.27, "HSE06": -1.22, "PBEsol": -1.29}], "agreement": {"margin": 0.1, "all methods": {"on_each_member's_sign": {"agree": 4, "disagree": 0}, "on_each_pair's_order": {"agree": 5, "disagree": 0, "too_close_to_tell": 1}}, "HSE06 against r²SCAN": {"on_each_member's_sign": {"agree": 4, "disagree": 0}, "on_each_pair's_order": {"agree": 5, "disagree": 0, "too_close_to_tell": 1}, "mean_difference": 0.015, "mean_absolute_difference_as_percent_of_the_mean_size": 3.8, "mean_absolute_difference_in_changes_between_members_as_percent_of_their_mean_size": 9.0}, "PBEsol against r²SCAN": {"on_each_member's_sign": {"agree": 4, "disagree": 0}, "on_each_pair's_order": {"agree": 5, "disagree": 0, "too_close_to_tell": 1}, "mean_difference": -0.04, "mean_absolute_difference_as_percent_of_the_mean_size": 3.4, "mean_absolute_difference_in_changes_between_members_as_percent_of_their_mean_size": 7.0}}}, {"quantity": "O 1s binding energy from the clean face's vacuum level, in eV", "methods_and_checks": ["Plane-wave PAW DFT in VASP 6.6.1, as the difference of total energies with and without a core hole, corrected on a surface for the hole's periodic images. Each functional takes the same structure, which r²SCAN+rVV10 in our DFT code relaxed, mostly from a learned potential's proposal. Each element's binding energies are tied to one measured line, so the functionals' agreement on their size shows little, and it's their changes between members that test them. The runs have a frozen core, and on our test molecules r²SCAN's 2p shifts of Al, Si, P and S were on average 6 to 7% larger than all-electron PySCF's, by up to 0.6 eV, and some metals' were off by as large a share or more. A small shift whose initial- and final-state parts nearly cancel can be off by a larger one. A member with unlike atoms of an element gives the sort that its note names. Unless the quantity names an element, that atom can be of another element from one member to the next, as the one that binds comes first. Outside metals each face has its own zero, its vacuum level, so a change of binding energy between faces includes that of their potentials, and spectra wouldn't show it as it stands. Members can differ in their site and coverage, and their own records have the known errors."], "members": [{"member": "bare monoclinic HfO₂(001)", "note": "1s of O in C5HF6O2, bonded to C, and to 2 Hf of the surface; its sort is unchecked against measurements", "r²SCAN": 537.28, "HSE06": 537.28, "PBEsol": 537.36}, {"member": "fluorinated monoclinic HfO₂(001), with 7.6 bridging F per nm²", "note": "1s of O in C5HF6O2, bonded to C, and to Hf of the surface; its sort is unchecked against measurements", "r²SCAN": 537.87, "HSE06": 537.84, "PBEsol": 537.87}, {"member": "aminated monoclinic HfO₂(001), with 3.8 bridging NH₂ and 3.8 bridging OH per nm²", "note": "1s of O in C5HF6O2, bonded to C, and to Hf of the surface; its sort is unchecked against measurements", "r²SCAN": 536.4, "HSE06": 536.32, "PBEsol": 536.4}, {"member": "hydroxylated monoclinic HfO₂(001), with 7.6 bridging OH per nm²", "note": "1s of O in C5HF6O2, bonded to C, and to Hf of the surface; its sort is unchecked against measurements", "r²SCAN": 537.04, "HSE06": 536.97, "PBEsol": 537.04}], "agreement": {"margin": 0.1, "all methods": {"on_each_member's_sign": {"agree": 4, "disagree": 0}, "on_each_pair's_order": {"agree": 6, "disagree": 0}}, "HSE06 against r²SCAN": {"on_each_member's_sign": {"agree": 4, "disagree": 0}, "on_each_pair's_order": {"agree": 6, "disagree": 0}, "mean_difference": -0.045, "mean_absolute_difference_as_percent_of_the_mean_size": 0.0, "mean_absolute_difference_in_changes_between_members_as_percent_of_their_mean_size": 6.0}, "PBEsol against r²SCAN": {"on_each_member's_sign": {"agree": 4, "disagree": 0}, "on_each_pair's_order": {"agree": 6, "disagree": 0}, "mean_difference": 0.02, "mean_absolute_difference_as_percent_of_the_mean_size": 0.0, "mean_absolute_difference_in_changes_between_members_as_percent_of_their_mean_size": 5.2}}}, {"quantity": "shift from free Hhfac's O bonded to C, in eV", "methods_and_checks": ["Plane-wave PAW DFT in VASP 6.6.1, as the difference of total energies with and without a core hole, corrected on a surface for the hole's periodic images. Each functional takes the same structure, which r²SCAN+rVV10 in our DFT code relaxed, mostly from a learned potential's proposal. Each element's binding energies are tied to one measured line, so the functionals' agreement on their size shows little, and it's their changes between members that test them. The runs have a frozen core, and on our test molecules r²SCAN's 2p shifts of Al, Si, P and S were on average 6 to 7% larger than all-electron PySCF's, by up to 0.6 eV, and some metals' were off by as large a share or more. A small shift whose initial- and final-state parts nearly cancel can be off by a larger one. A member with unlike atoms of an element gives the sort that its note names. Unless the quantity names an element, that atom can be of another element from one member to the next, as the one that binds comes first. Outside metals each face has its own zero, its vacuum level, so a change of binding energy between faces includes that of their potentials, and spectra wouldn't show it as it stands. Members can differ in their site and coverage, and their own records have the known errors."], "members": [{"member": "bare monoclinic HfO₂(001)", "note": "1s of O in C5HF6O2, bonded to C, and to 2 Hf of the surface; counted from free Hhfac's O bonded to C; its sort is unchecked against measurements", "PBEsol": -1.58}, {"member": "fluorinated monoclinic HfO₂(001), with 7.6 bridging F per nm²", "note": "1s of O in C5HF6O2, bonded to C, and to Hf of the surface; counted from free Hhfac's O bonded to C; its sort is unchecked against measurements", "r²SCAN": -1.04, "HSE06": -1.07, "PBEsol": -1.08}, {"member": "aminated monoclinic HfO₂(001), with 3.8 bridging NH₂ and 3.8 bridging OH per nm²", "note": "1s of O in C5HF6O2, bonded to C, and to Hf of the surface; counted from free Hhfac's O bonded to C; its sort is unchecked against measurements", "r²SCAN": -2.51, "HSE06": -2.59, "PBEsol": -2.54}, {"member": "hydroxylated monoclinic HfO₂(001), with 7.6 bridging OH per nm²", "note": "1s of O in C5HF6O2, bonded to C, and to Hf of the surface; counted from free Hhfac's O bonded to C; its sort is unchecked against measurements", "r²SCAN": -1.87, "HSE06": -1.94, "PBEsol": -1.9}]}, {"quantity": "C 1s binding energy from the clean face's vacuum level, in eV", "methods_and_checks": ["Plane-wave PAW DFT in VASP 6.6.1, as the difference of total energies with and without a core hole, corrected on a surface for the hole's periodic images. Each functional takes the same structure, which r²SCAN+rVV10 in our DFT code relaxed, mostly from a learned potential's proposal. Each element's binding energies are tied to one measured line, so the functionals' agreement on their size shows little, and it's their changes between members that test them. The runs have a frozen core, and on our test molecules r²SCAN's 2p shifts of Al, Si, P and S were on average 6 to 7% larger than all-electron PySCF's, by up to 0.6 eV, and some metals' were off by as large a share or more. A small shift whose initial- and final-state parts nearly cancel can be off by a larger one. A member with unlike atoms of an element gives the sort that its note names. Unless the quantity names an element, that atom can be of another element from one member to the next, as the one that binds comes first. Outside metals each face has its own zero, its vacuum level, so a change of binding energy between faces includes that of their potentials, and spectra wouldn't show it as it stands. Members can differ in their site and coverage, and their own records have the known errors."], "members": [{"member": "bare monoclinic HfO₂(001)", "note": "1s of C in C5HF6O2, bonded to O and 2 C, and to O of the surface; its sort is unchecked against measurements", "r²SCAN": 293.91, "HSE06": 294.07, "PBEsol": 293.86}, {"member": "fluorinated monoclinic HfO₂(001), with 7.6 bridging F per nm²", "note": "1s of C in C5HF6O2, bonded to O and 2 C; its own record has a doubt; its sort is unchecked against measurements. Its energy was slow to settle, probably as electrons drifted into a level that the hole pulls down, so every functional's value may include some or all of that transfer.", "HSE06": 293.56, "PBEsol": 293.17}, {"member": "aminated monoclinic HfO₂(001), with 3.8 bridging NH₂ and 3.8 bridging OH per nm²", "note": "1s of C in C5HF6O2, bonded to O and 2 C; its own record has a doubt; its sort is unchecked against measurements. Its energy was slow to settle, probably as electrons drifted into a level that the hole pulls down, so every functional's value may include some or all of that transfer. Its values, but for PBEsol's, are from a second start, which stops sooner, with less transfer of electrons, and where a transfer is real the first may be the better.", "HSE06": 292.24, "PBEsol": 291.77}, {"member": "hydroxylated monoclinic HfO₂(001), with 7.6 bridging OH per nm²", "note": "1s of C in C5HF6O2, bonded to O and 2 C; its own record has a doubt; its sort is unchecked against measurements. Its energy was slow to settle, probably as electrons drifted into a level that the hole pulls down, so every functional's value may include some or all of that transfer.", "r²SCAN": 292.54, "HSE06": 292.83, "PBEsol": 292.42}]}, {"quantity": "shift from free Hhfac's C bonded to O and 2 C, in eV", "methods_and_checks": ["Plane-wave PAW DFT in VASP 6.6.1, as the difference of total energies with and without a core hole, corrected on a surface for the hole's periodic images. Each functional takes the same structure, which r²SCAN+rVV10 in our DFT code relaxed, mostly from a learned potential's proposal. Each element's binding energies are tied to one measured line, so the functionals' agreement on their size shows little, and it's their changes between members that test them. The runs have a frozen core, and on our test molecules r²SCAN's 2p shifts of Al, Si, P and S were on average 6 to 7% larger than all-electron PySCF's, by up to 0.6 eV, and some metals' were off by as large a share or more. A small shift whose initial- and final-state parts nearly cancel can be off by a larger one. A member with unlike atoms of an element gives the sort that its note names. Unless the quantity names an element, that atom can be of another element from one member to the next, as the one that binds comes first. Outside metals each face has its own zero, its vacuum level, so a change of binding energy between faces includes that of their potentials, and spectra wouldn't show it as it stands. Members can differ in their site and coverage, and their own records have the known errors."], "members": [{"member": "bare monoclinic HfO₂(001)", "note": "1s of C in C5HF6O2, bonded to O and 2 C, and to O of the surface; counted from free Hhfac's C bonded to O and 2 C (the mean of 2 such atoms, at 294.40 eV in r²SCAN, which lie from 294.33 to 294.47); its sort is unchecked against measurements", "r²SCAN": -0.49, "HSE06": -0.54, "PBEsol": -0.45}, {"member": "fluorinated monoclinic HfO₂(001), with 7.6 bridging F per nm²", "note": "1s of C in C5HF6O2, bonded to O and 2 C; counted from free Hhfac's C bonded to O and 2 C (the mean of 2 such atoms, at 294.40 eV in r²SCAN, which lie from 294.33 to 294.47); its own record has a doubt; its sort is unchecked against measurements. Its energy was slow to settle, probably as electrons drifted into a level that the hole pulls down, so every functional's value may include some or all of that transfer.", "HSE06": -1.04, "PBEsol": -1.14}, {"member": "aminated monoclinic HfO₂(001), with 3.8 bridging NH₂ and 3.8 bridging OH per nm²", "note": "1s of C in C5HF6O2, bonded to O and 2 C; counted from free Hhfac's C bonded to O and 2 C (the mean of 2 such atoms, at 294.40 eV in r²SCAN, which lie from 294.33 to 294.47); its own record has a doubt; its sort is unchecked against measurements. Its energy was slow to settle, probably as electrons drifted into a level that the hole pulls down, so every functional's value may include some or all of that transfer. Its values, but for PBEsol's, are from a second start, which stops sooner, with less transfer of electrons, and where a transfer is real the first may be the better.", "HSE06": -2.36, "PBEsol": -2.54}, {"member": "hydroxylated monoclinic HfO₂(001), with 7.6 bridging OH per nm²", "note": "1s of C in C5HF6O2, bonded to O and 2 C; counted from free Hhfac's C bonded to O and 2 C (the mean of 2 such atoms, at 294.40 eV in r²SCAN, which lie from 294.33 to 294.47); its own record has a doubt; its sort is unchecked against measurements. Its energy was slow to settle, probably as electrons drifted into a level that the hole pulls down, so every functional's value may include some or all of that transfer.", "r²SCAN": -1.86, "HSE06": -1.78, "PBEsol": -1.89}]}, {"quantity": "shift from free Hhfac's C bonded to 3 F and C, in eV", "methods_and_checks": ["Plane-wave PAW DFT in VASP 6.6.1, as the difference of total energies with and without a core hole, corrected on a surface for the hole's periodic images. Each functional takes the same structure, which r²SCAN+rVV10 in our DFT code relaxed, mostly from a learned potential's proposal. Each element's binding energies are tied to one measured line, so the functionals' agreement on their size shows little, and it's their changes between members that test them. The runs have a frozen core, and on our test molecules r²SCAN's 2p shifts of Al, Si, P and S were on average 6 to 7% larger than all-electron PySCF's, by up to 0.6 eV, and some metals' were off by as large a share or more. A small shift whose initial- and final-state parts nearly cancel can be off by a larger one. A member with unlike atoms of an element gives the sort that its note names. Unless the quantity names an element, that atom can be of another element from one member to the next, as the one that binds comes first. Outside metals each face has its own zero, its vacuum level, so a change of binding energy between faces includes that of their potentials, and spectra wouldn't show it as it stands. Members can differ in their site and coverage, and their own records have the known errors."], "members": [{"member": "bare monoclinic HfO₂(001)", "note": "1s of C in C5HF6O2, bonded to 3 F and C; the mean of 1 at -1.92 and 1 at -1.66 in r²SCAN; counted from free Hhfac's C bonded to 3 F and C (the mean of 2 such atoms, at 298.93 eV in r²SCAN, which lie from 298.76 to 299.11); its own record has a doubt; its sort is unchecked against measurements. At least one line's energy was slow to settle, probably as electrons drifted into a level that the hole pulls down, so every functional's value may include some or all of that transfer.", "r²SCAN": -1.79, "HSE06": -1.82, "PBEsol": -1.73}, {"member": "fluorinated monoclinic HfO₂(001), with 7.6 bridging F per nm²", "note": "1s of C in C5HF6O2, bonded to 3 F and C; the mean of 1 at -0.91 and 1 at -0.49 in r²SCAN; counted from free Hhfac's C bonded to 3 F and C (the mean of 2 such atoms, at 298.93 eV in r²SCAN, which lie from 298.76 to 299.11); its own record has a doubt; its sort is unchecked against measurements. At least one line's energy was slow to settle, probably as electrons drifted into a level that the hole pulls down, so every functional's value may include some or all of that transfer.", "HSE06": -0.65, "PBEsol": -0.76}, {"member": "aminated monoclinic HfO₂(001), with 3.8 bridging NH₂ and 3.8 bridging OH per nm²", "note": "1s of C in C5HF6O2, bonded to 3 F and C; counted from free Hhfac's C bonded to 3 F and C (the mean of 2 such atoms, at 298.93 eV in r²SCAN, which lie from 298.76 to 299.11); its own record has a doubt; its sort is unchecked against measurements. Its energy was slow to settle, probably as electrons drifted into a level that the hole pulls down, so every functional's value may include some or all of that transfer.", "r²SCAN": -2.15, "HSE06": -2.09, "PBEsol": -2.17}, {"member": "hydroxylated monoclinic HfO₂(001), with 7.6 bridging OH per nm²", "note": "1s of C in C5HF6O2, bonded to 3 F and C; counted from free Hhfac's C bonded to 3 F and C (the mean of 2 such atoms, at 298.93 eV in r²SCAN, which lie from 298.76 to 299.11); its sort is unchecked against measurements", "r²SCAN": -1.62, "HSE06": -1.58, "PBEsol": -1.64}]}, {"quantity": "shift from free Hhfac's C bonded to H and 2 C, in eV", "methods_and_checks": ["Plane-wave PAW DFT in VASP 6.6.1, as the difference of total energies with and without a core hole, corrected on a surface for the hole's periodic images. Each functional takes the same structure, which r²SCAN+rVV10 in our DFT code relaxed, mostly from a learned potential's proposal. Each element's binding energies are tied to one measured line, so the functionals' agreement on their size shows little, and it's their changes between members that test them. The runs have a frozen core, and on our test molecules r²SCAN's 2p shifts of Al, Si, P and S were on average 6 to 7% larger than all-electron PySCF's, by up to 0.6 eV, and some metals' were off by as large a share or more. A small shift whose initial- and final-state parts nearly cancel can be off by a larger one. A member with unlike atoms of an element gives the sort that its note names. Unless the quantity names an element, that atom can be of another element from one member to the next, as the one that binds comes first. Outside metals each face has its own zero, its vacuum level, so a change of binding energy between faces includes that of their potentials, and spectra wouldn't show it as it stands. Members can differ in their site and coverage, and their own records have the known errors."], "members": [{"member": "bare monoclinic HfO₂(001)", "note": "1s of C in C5HF6O2, bonded to H and 2 C; counted from free Hhfac's C bonded to H and 2 C; its sort is unchecked against measurements", "r²SCAN": -2.29, "HSE06": -2.29, "PBEsol": -2.2}, {"member": "fluorinated monoclinic HfO₂(001), with 7.6 bridging F per nm²", "note": "1s of C in C5HF6O2, bonded to H and 2 C; counted from free Hhfac's C bonded to H and 2 C; its sort is unchecked against measurements", "r²SCAN": -1.1, "HSE06": -1.1, "PBEsol": -1.14}, {"member": "aminated monoclinic HfO₂(001), with 3.8 bridging NH₂ and 3.8 bridging OH per nm²", "note": "1s of C in C5HF6O2, bonded to H and 2 C; counted from free Hhfac's C bonded to H and 2 C; its sort is unchecked against measurements", "r²SCAN": -2.54, "HSE06": -2.55, "PBEsol": -2.57}, {"member": "hydroxylated monoclinic HfO₂(001), with 7.6 bridging OH per nm²", "note": "1s of C in C5HF6O2, bonded to H and 2 C; counted from free Hhfac's C bonded to H and 2 C; its sort is unchecked against measurements", "r²SCAN": -1.97, "HSE06": -1.97, "PBEsol": -1.98}], "agreement": {"margin": 0.1, "all methods": {"on_each_member's_sign": {"agree": 4, "disagree": 0}, "on_each_pair's_order": {"agree": 6, "disagree": 0}}, "HSE06 against r²SCAN": {"on_each_member's_sign": {"agree": 4, "disagree": 0}, "on_each_pair's_order": {"agree": 6, "disagree": 0}, "mean_difference": -0.0025, "mean_absolute_difference_as_percent_of_the_mean_size": 0.1, "mean_absolute_difference_in_changes_between_members_as_percent_of_their_mean_size": 0.6}, "PBEsol against r²SCAN": {"on_each_member's_sign": {"agree": 4, "disagree": 0}, "on_each_pair's_order": {"agree": 6, "disagree": 0}, "mean_difference": 0.0025, "mean_absolute_difference_as_percent_of_the_mean_size": 2.2, "mean_absolute_difference_in_changes_between_members_as_percent_of_their_mean_size": 8.8}}}, {"quantity": "shift from the substrate's own line, of a surface atom that the species has changed, in eV", "methods_and_checks": ["Plane-wave PAW DFT in VASP 6.6.1, as the difference of total energies with and without a core hole, corrected on a surface for the hole's periodic images. Each functional takes the same structure, which r²SCAN+rVV10 in our DFT code relaxed, mostly from a learned potential's proposal. Each element's binding energies are tied to one measured line, so the functionals' agreement on their size shows little, and it's their changes between members that test them. The runs have a frozen core, and on our test molecules r²SCAN's 2p shifts of Al, Si, P and S were on average 6 to 7% larger than all-electron PySCF's, by up to 0.6 eV, and some metals' were off by as large a share or more. A small shift whose initial- and final-state parts nearly cancel can be off by a larger one. A member with unlike atoms of an element gives the sort that its note names. Unless the quantity names an element, that atom can be of another element from one member to the next, as the one that binds comes first. Outside metals each face has its own zero, its vacuum level, so a change of binding energy between faces includes that of their potentials, and spectra wouldn't show it as it stands. Members can differ in their site and coverage, and their own records have the known errors."], "members": [{"member": "bare monoclinic HfO₂(001)", "note": "4f7/2 of surface Hf bonded to 4 O, and to 2 O of the species; its sort is unchecked against measurements", "r²SCAN": -0.27, "HSE06": -0.26, "PBEsol": -0.24}, {"member": "fluorinated monoclinic HfO₂(001), with 7.6 bridging F per nm²", "note": "4f7/2 of surface Hf bonded to 4 O and 2 F, and to O of the species; its sort is unchecked against measurements", "r²SCAN": 0.1, "HSE06": 0.12, "PBEsol": 0.09}, {"member": "aminated monoclinic HfO₂(001), with 3.8 bridging NH₂ and 3.8 bridging OH per nm²", "note": "4f7/2 of surface Hf bonded to 5 O and N, and to O of the species; its sort is unchecked against measurements", "r²SCAN": 0.26, "HSE06": 0.3, "PBEsol": 0.23}, {"member": "hydroxylated monoclinic HfO₂(001), with 7.6 bridging OH per nm²", "note": "4f7/2 of surface Hf bonded to 6 O, and to O of the species; its sort is unchecked against measurements", "r²SCAN": 0.46, "HSE06": 0.5, "PBEsol": 0.42}], "agreement": {"margin": 0.1, "all methods": {"on_each_member's_sign": {"agree": 3, "disagree": 0, "too_close_to_tell": 1}, "on_each_pair's_order": {"agree": 6, "disagree": 0}}, "HSE06 against r²SCAN": {"on_each_member's_sign": {"agree": 3, "disagree": 0, "too_close_to_tell": 1}, "on_each_pair's_order": {"agree": 6, "disagree": 0}, "mean_difference": 0.0275, "mean_absolute_difference_as_percent_of_the_mean_size": 10.1, "mean_absolute_difference_in_changes_between_members_as_percent_of_their_mean_size": 4.7}, "PBEsol against r²SCAN": {"on_each_member's_sign": {"agree": 3, "disagree": 0, "too_close_to_tell": 1}, "on_each_pair's_order": {"agree": 6, "disagree": 0}, "mean_difference": -0.0125, "mean_absolute_difference_as_percent_of_the_mean_size": 10.1, "mean_absolute_difference_in_changes_between_members_as_percent_of_their_mean_size": 9.8}}}]}